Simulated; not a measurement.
{"formula": "Lu7Ni2Te2", "space_group": "Imm2", "property": "orbital make-up of the electronic states", "method": {"name": "r²SCAN, with Löwdin's projections of the states", "program": "our DFT code", "known_error": "In our tests on 61 crystals, our DFT code and VASP agreed within 0.05 eV on a centre and 1 point on a share nine times in ten, but another choice of orbitals often changes a share by 10 to 60% of itself, and typically moves a centre by 0.1 eV, or by 0.3 for an early metal's d and 0.7 for a metal's p."}, "notes": ["Our DFT code projects the states on free atoms' orbitals, made orthogonal by Löwdin's method, and our own script averages over energy, so counts and shares are approximate.", "A shell's centre is the mean energy of the middle 80% of its filled states, over all its element's atoms, and its marks are the means around their 10% and 90% points. Its count includes its share of the bonds, so a formally empty shell has one too.", "Energies are from the Fermi level, and states are counted down to −12 eV, or −17 for Lu 5d, Te 5s and Te 5p. A shell may have gaps between its marks, so its centre is a mean and needn't be a level. Weight in a distant band can pull a mark far out, and the centre too.", "Densities of states are of both spins, and are converged to about 5%, except beside narrow peaks and in dips. Those at the Fermi level are averaged over about 0.1 eV, so beside a steep edge they take in its tail.", "The rest of the states lies in shells that aren't named, such as most elements' outer s, or in no orbital, as between the atoms. Most metals' empty p shells aren't projected on, so their neighbours' counts and shares take in part of that weight.", "The d shell of Lu is wide enough to take in part of the neighbours' states, so its weight in the filled states and at the Fermi level can be too high.", "r²SCAN puts Lu's filled 4f levels too high, so their centre is too shallow.", "These states are calculated without spin–orbit coupling, which would split Lu 4f and Te 5p."], "caution": "The crystal's structure or ground state is in some doubt; see the notes after the results.", "values": {"filled_shells": {"Lu 5d": {"electrons_per_atom": 2.2, "centre_eV": -1.98, "lower_mark_eV": -5.6, "upper_mark_eV": -0.3}, "Lu 4f": {"electrons_per_atom": 14.0, "centre_eV": -5.12, "lower_mark_eV": -5.4, "upper_mark_eV": -4.9}, "Ni 3d": {"electrons_per_atom": 8.8, "centre_eV": -2.16, "lower_mark_eV": -2.6, "upper_mark_eV": -1.6}, "Te 5s": {"electrons_per_atom": 1.6, "centre_eV": -12.52, "lower_mark_eV": -13.0, "upper_mark_eV": -10.3}, "Te 5p": {"electrons_per_atom": 4.4, "centre_eV": -4.21, "lower_mark_eV": -5.8, "upper_mark_eV": -1.9}}, "states_at_the_fermi_level_per_eV_per_atom": 0.69, "mean_states_per_eV_per_atom_in_ranges_from_the_fermi_level": {"−1.5 to 0 eV": 0.64, "−0.3 to 0 eV": 0.65, "0 to 0.3 eV": 0.66, "0 to 1.5 eV": 0.79}, "shares_at_the_fermi_level_percent": {"Lu 5d": 79, "Ni 3d": 7, "Te 5p": 1, "the rest": 13}, "states_at_the_fermi_level_per_eV_per_atom_of_its_element": {"Lu 5d": 0.86, "Lu 4f": 0.002, "Ni 3d": 0.27, "Te 5s": 0.01, "Te 5p": 0.05}}, "structure": {"cell": {"a": 3.793, "b": 15.053, "c": 9.382}, "sites": [["Lu", "2a", 0, 0, 0], ["Lu", "4d", 0, 0.1349, 0.4164], ["Lu", "4d", 0, 0.3139, 0.6215], ["Lu", "4d", 0, 0.3543, 0.2725], ["Ni", "4d", 0, 0.2363, 0.9307], ["Te", "2a", 0, 0, 0.6604], ["Te", "2b", 0, 0.5, 0.7645]], "relaxed_in": "r²SCAN", "starting_structure": "a measured one from the Crystallography Open Database"}, "ground_state": {"method": "r²SCAN", "program": "our DFT code", "energy_above_hull_meV_per_atom": 0, "magnetic_order": "ferromagnetic", "kind_of_order_is_decided_in_this_method": false}, "notes_on_the_results": {"notes": ["Within 1.5 eV of the Fermi level the density of states, per eV and atom and averaged over about 0.1 eV, is highest (0.96) at +1.15 eV. Within 1.5 eV of the Fermi level it is lowest (0.45) at −1.15 eV.", "The remaining notes are on the crystal's structure and ground state.", "The magnetic order is undecided, since the lowest states are too close to rank with confidence. DFT often gives a metal weak moments that the real one lacks, so this one's may not be real."]}, "run_times": {"this_property": ["Our DFT code, r²SCAN single point with density of states, 2 runs (11 atoms, 19×19×19 k-mesh for the density of states, spin-polarised): 12 min (10×10×10 k-mesh) and 72 min (15×15×15 k-mesh) on 16 vCPUs (AMD EPYC)."]}}